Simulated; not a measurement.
{"formula": "NiFe2V3(PO4)6", "space_group": "P1", "property": "Bader charges", "method": {"name": "r²SCAN+U (U = 2.4 eV on Ni, 2.5 eV on Fe and 1 eV on V), with Bader's analysis of the density", "program": "our DFT code", "known_error": "In our tests on over 100 crystals, our DFT code's and VASP's mean charges of an element differed by 0.01 e in the median, and by about 0.3 e at most, in perchlorates, where our DFT code's match a calculation with all the electrons."}, "notes": ["Sites are numbered by element in the order of the structure's list, and are given only where an element's atoms differ by 0.05 e or more.", "A Bader charge is not an oxidation state: in a salt it's usually smaller, and in an alloy it also counts how the atoms share the space.", "Our own script averages the atoms' charges, and gives any maximum of the density on a bond between two like atoms of a non-metal or metalloid to those atoms.", "The remaining notes are on the crystal's structure and ground state.", "In our tests on oxides, the gap in r²SCAN with a U missed measured ones by 0.5 eV on average, and was about as often too wide as too narrow.", "r²SCAN+U can choose the wrong magnetic order, or give one to a crystal that really has none.", "With a U, an order of the d orbitals can distort a crystal far more than it really does."], "caution": "The crystal's structure or ground state is in some doubt; see the notes after the results.", "values": {"mean_charges_e": {"Ni": 1.47, "Fe": 1.59, "V": 2.32, "P": 3.9, "O": -1.46}, "charges_of_unlike_sites_e": {"O1": -1.52, "O2": -1.48, "O3": -1.51, "O4": -1.41, "O5": -1.52, "O6": -1.46, "O7": -1.47, "O8": -1.4, "O9": -1.42, "O10": -1.46, "O11": -1.46, "O12": -1.42, "O13": -1.42, "O14": -1.47, "O15": -1.47, "O16": -1.42, "O17": -1.41, "O18": -1.51, "O19": -1.46, "O20": -1.52, "O21": -1.42, "O22": -1.51, "O23": -1.45, "O24": -1.39}, "mean_basin_volumes_Å3": {"Ni": 8.4, "Fe": 10.9, "V": 6.8, "P": 2.8, "O": 14.9}}, "structure": {"cell": {"a": 8.345, "b": 8.426, "c": 8.431, "alpha": 60.79, "beta": 61.11, "gamma": 61.13}, "sites": [["Ni", "1a", 0, 0, 0], ["Fe", "1a", 0.3618, 0.3612, 0.3599], ["Fe", "1a", 0.8625, 0.8615, 0.8606], ["V", "1a", 0.2165, 0.2134, 0.2152], ["V", "1a", 0.5043, 0.5044, 0.5031], ["V", "1a", 0.7189, 0.7163, 0.7171], ["P", "1a", 0.1085, 0.3994, 0.8153], ["P", "1a", 0.3197, 0.9007, 0.6065], ["P", "1a", 0.4026, 0.8169, 0.1059], ["P", "1a", 0.607, 0.3188, 0.9018], ["P", "1a", 0.8153, 0.1073, 0.3997], ["P", "1a", 0.9036, 0.6065, 0.32], ["O", "1a", 0.0556, 0.2432, 0.8383], ["O", "1a", 0.1024, 0.4449, 0.3052], ["O", "1a", 0.126, 0.9021, 0.764], ["O", "1a", 0.1694, 0.3608, 0.9808], ["O", "1a", 0.2465, 0.8402, 0.0513], ["O", "1a", 0.2705, 0.4355, 0.617], ["O", "1a", 0.3062, 0.097, 0.4429], ["O", "1a", 0.3622, 0.9824, 0.167], ["O", "1a", 0.3773, 0.7458, 0.5261], ["O", "1a", 0.4339, 0.6204, 0.2705], ["O", "1a", 0.4437, 0.3023, 0.0991], ["O", "1a", 0.4813, 0.8625, 0.6728], ["O", "1a", 0.5263, 0.374, 0.7465], ["O", "1a", 0.6019, 0.8062, 0.9426], ["O", "1a", 0.6165, 0.2697, 0.4316], ["O", "1a", 0.6704, 0.4814, 0.864], ["O", "1a", 0.7493, 0.5223, 0.3756], ["O", "1a", 0.7651, 0.1271, 0.906], ["O", "1a", 0.8072, 0.9422, 0.5961], ["O", "1a", 0.8417, 0.055, 0.2427], ["O", "1a", 0.8627, 0.6695, 0.4828], ["O", "1a", 0.902, 0.7666, 0.13], ["O", "1a", 0.944, 0.5972, 0.8033], ["O", "1a", 0.9821, 0.1704, 0.3601]], "relaxed_in": "r²SCAN+U (U = 2.4 eV on Ni, 2.5 eV on Fe and 1 eV on V)", "starting_structure": "a calculated one from the Materials Project"}, "ground_state": {"method": "r²SCAN+U", "program": "our DFT code", "energy_above_hull_meV_per_atom": 37, "magnetic_order": "ferrimagnetic", "kind_of_order_is_decided_in_this_method": false}, "notes_on_the_results": {"notes": ["The remaining notes are on the crystal's structure and ground state.", "The crystal's structure is within 0.1 Å of space group R3.", "The crystal's relaxation began in space group R3 with 36 atoms in the primitive cell, and didn't keep that symmetry.", "The magnetic order is undecided, since the lowest states are too close to rank with confidence.", "The gap depends on the order: in r²SCAN+U and on the same k-points, another state, with opposed spins and no net moment, has a gap that is 0.07 eV narrower."]}, "run_times": {"this_property": ["Our DFT code, r²SCAN+U single point with Bader charges (36 atoms, 144 k-points, spin-polarised): 5.9 min on 16 vCPUs (AMD EPYC)."]}}